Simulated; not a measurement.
{"formula": "Zr2Pd2Bi", "space_group": "P4/mbm", "property": "optical response and colour of a metal", "method": {"name": "r²SCAN", "program": "dft", "known_error": "In our tests on 21 metals, its reflectance near 633 nm missed the measured one by 4 percentage points in the median, but by 19 to 28 in copper, TiN and AuAl₂, and in an earlier test by 38 in VN."}, "notes": ["The spectrum is that of independent particles, without local fields or spin–orbit coupling. The free electrons' damping isn't calculated, but taken as 0.1 eV. The transitions between bands are smeared by 0.1 eV, and their lifetimes, which would smooth peaks and dips, are left out.", "A reflectance is a flat surface's at normal incidence, and the colour is that of its mirror reflection in daylight. They and ε are means over polarisations. The film is free-standing and has that mean ε, and the sunlight is AM1.5G. The sphere is far smaller than the wavelength, and a value for a range is a mean over photon energy. The dip is the lowest clear local minimum from 390 to 750 nm, and its place is only rough.", "The lowest plasmon is taken as the first energy at which ε₁ rises through zero with an ε₂ under 2, or under 5 if that zero is sharp. The strongest peak of energy loss can lie far higher. Over 8 eV ε₁ often grazes zero, so the plasmon can be many eV wide, and another zero could have counted. Its energy hasn't been tested against measurement."], "values": {"unscreened_plasma_energy_of_free_electrons_eV": 3.35, "least_unscreened_plasma_energy_over_polarisations_eV": 2.52, "polarisation_of_plasmon_and_onset": "along c", "lowest_plasmon_eV": 14.61, "interband_onset_eV": null, "reflectance_percent": {"450 nm": 58, "550 nm": 58, "633 nm": 54, "650 nm": 54}, "permittivity_at_633_nm": {"ε1": 5.2, "ε2": 25}, "dip_in_reflectance": {"wavelength_nm": 630, "reflectance_percent": 54}, "interband_ε2": {"0.5 eV": 34, "0.75 eV": 38, "1 eV": 53, "1.25 eV": 36, "1.5 eV": 31, "2 eV": 25, "3 eV": 16, "5 eV": 8.5}, "colour_CIELAB": {"L*": 80, "a*": -3, "b*": -1, "C*": 3}, "sunlight_absorbed_by_an_opaque_piece_percent": 40, "daylight_through_a_10_nm_film_percent": 16, "width_of_hyperbolic_range_eV": 0.0, "absorption_of_a_small_sphere_in_water_um2_per_um3": {"400 to 700 nm": 12, "700 to 1350 nm": 4.1}, "mean_interband_ε2_from_800_to_2500_nm": 39}, "structure": {"cell": {"a": 7.389, "c": 3.699}, "sites": [["Zr", "4g", 0.1652, 0.6652, 0], ["Pd", "4h", 0.3721, 0.8721, 0.5], ["Bi", "2b", 0, 0, 0.5]], "relaxed_in": "r²SCAN", "starting_structure": "a calculated one from the Alexandria database"}, "ground_state": {"method": "r²SCAN", "program": "dft", "energy_above_hull_meV_per_atom": 108, "magnetic_order": "none"}, "notes_on_the_results": {"notes": ["The free electrons' plasma energy is 3.35 eV (2.5 across c and 4.6 along c). The plasmon is given for light polarised along c, where the crystal conducts best. That polarisation's ε₁ first rises through zero at 1.89 eV, but with an ε₂ of 16 that is too damped to count as a plasmon. The lowest zero that is sharp, or has little loss, is the plasmon at 14.61 eV.", "Up to 8 eV, the mean ε₂ of the transitions between bands has a local peak of 53 at 1.0 eV. For light polarised along c, the ε₂ of the transitions between bands is already over 1 at 0.3 eV, the lowest energy that is looked at, so no onset is given. A clear window, in which it stays under 1 just above the plasmon, is looked for only where the plasmon lies under 5 eV.", "At 633 nm, depending on the polarisation, it reflects 57% across c and 48% along c, a contrast of 9 points.", "The absorption of a small sphere of it in water has no strong, clear peak between 0.5 and 5 eV, but rises to 58 μm² per μm³ by 5 eV. The sphere's plasmon needs ε₁ near −3.5 and a small ε₂.", "From 0.33 eV to 1.88 eV, ε₁ is negative for one polarisation and positive for another, and that is the widest of several such stretches. But to count as hyperbolic it has to be larger in size than ε₂ in both, and no such range is 0.05 eV wide. Within that stretch it comes nearest at 0.51 eV, where ε is 28 + 31i across c and −57 + 63i along c."]}, "run_times": {"this_property": ["r²SCAN single point with independent-particle optics (10 atoms, 300 k-points, 150-point k-mesh for the optics, 177 bands, k·p interpolation between the k-points): 1.9 min on 4 vCPUs (AMD EPYC)."]}}